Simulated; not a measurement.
{"film": "amorphous In–Ga–Zn oxide (In:Ga:Zn = 2:2:1)", "defect": "one added H", "method": "Plane-wave PAW DFT in VASP 6.6.1, with the potentials In_d, Ga_d_GW, Zn, O and H, at 450 eV, in a periodic amorphous cell of about 72 metal atoms, made self-consistent at the one k-point (¼, ¼, ¼). Each run begins with a rough one in PBEsol, which in a charged cell gives a BRMIX warning, as it starts from neutral atoms. Every run is a single point at a structure that r²SCAN relaxed in our DFT code, in a cell that a learned potential had quenched. A defect's structure is a minimum from a search about one site. It needn't be the lowest there, nor its charge the stable one. The cell has one defect for about 100 O, and a uniform background cancels any charge. Its O are matched to the perfect film's by the least movement, which also names any vacant site, and a distance from the defect is from the nearest of that site and its H. r²SCAN and LAK are meta-GGAs, and HSE06 is a screened hybrid. A shift is a core electron's binding energy, as XPS sees it, less its element's mean in the perfect cell. An initial-state shift has no hole, and is that of the depth of r²SCAN's 1s level, for the metals too. A shift with the hole comes from the cost in total energy of taking an electron from one atom's O 1s, In 3d, Ga 2p or Zn 2p shell and out of the cell, while the valence electrons relax, without spin, and the atoms and the other core electrons are held. That cost less the 1s level's depth is set against its mean over eight O, or two atoms of that metal, drawn at random from the perfect cell, and the difference is added to the initial-state shift. A defect's cell is aligned with the perfect one on the levels of the half of the atoms that lie furthest from the defect. The atoms described are any hydroxyl's O, the nearest metal to any H on metal and, where electrons are trapped, the nearby metal or pair of metals whose spheres gain most s electrons in r²SCAN. Beside an H, those must also match the metals that hold the electrons in our DFT code. If that leaves no O or no metal, the most changed one is added, which is that within 4 Å whose 1s level the defect moves most, up or down. In, Ga and Zn count as bonded to O within 2.65, 2.35 and 2.5 Å, and to H within 2.45, 2.2 and 2.25, and H to O within 1.3.", "film's_making": "The film is modelled by 8 cubic, periodic and stoichiometric cells of 168 atoms, with no surface and no hydrogen of their own. A learned potential cooled each from a melt, at 10 K/ps from 1,900 to 700 K, at no pressure. r²SCAN relaxed the cells to zero pressure, though a cube keeps a shear stress of about 1 GPa, and aged them: it put a vacancy (neutral, and +2) or a proton at each O, or a hydride beside each metal atom, relaxed, undid that and relaxed again, and kept any form that was over 0.04 eV lower with no O–O or metal–metal bond. A wider search can still find lower ones. A sputtered or ALD film isn't made so, and its structure may differ.", "known_errors": "An initial-state shift can have the wrong sign beside a defect: in our first 450 or so defects, r²SCAN's hole added 0.4 to 1.0 eV at a hydroxyl, and took 0.3 to 1.0 eV from a metal with trapped electrons, 0.2 ± 0.1 from a hydride's metal and 0.1 ± 0.2 from an O beside a vacancy. Beside a charged defect that was alone, with no free carriers, the shifts would be roughly 0.2 eV higher for each positive charge and lower for each negative one, which can be 100% of them, and that isn't added. The few drawn atoms leave the zero of the shifts with a hole unsure by about 0.04 eV, or 8% of a shift of 0.5 eV. In five defects' cells, a cutoff of 600 eV or four k-points moved r²SCAN's shifts by at most 0.01 eV, or 2% of their mean size. Between gases, such shifts were within about 5% of those of PySCF with all electrons, though each metal had only two or three gases. No larger cell was tried, and no second code has repeated a film.", "lab_check": "Against hydroxyls' measured O 1s shifts in eight crystalline hydroxides and oxyhydroxides, r²SCAN's were 14% (0.16 eV) off on average, mostly too small, which passes our bar of 25%. LAK's and HSE06's were 12% off. In amorphous InGaZnO₄, ZnGa₂O₄ and ZnAl₂O₄, seven separations of O 1s from a metal's line, less the same in that metal's own oxide, were 92% (0.23 eV) off in r²SCAN, which misses that bar, though the sources themselves scatter by 0.1 to 0.3 eV. The shifts of metal–metal bonds in GaSe and InSe had the right sign and were 33% too small, but are too few for a test. No shift at a vacancy or a hydride was checked.", "series": "XPS shifts: added H atoms in amorphous In–Ga–Zn oxide (In:Ga:Zn = 2:2:1)", "cell": {"name": "cell 2, site 91", "atoms_with_no_defect": "In28 Ga28 Zn14 O98", "side_Å": 12.9, "film's_density_g/cm³": 5.88}, "charge": "−1", "hydrogen_is": "H on metal", "atoms_within_4_Å_of_the_defect_or_described_below,_by_their_numbers_in_this_cell,_xyz_in_Å": "H 168: 0.00 0.00 0.00; Zn 68: -1.38 0.77 0.28; In 16: 0.21 -2.05 -0.46; O 103: 1.40 -0.83 -1.78; O 73: -0.82 0.94 2.33; Ga 34: 2.35 0.58 -1.14; O 82: -1.16 -2.09 1.21; In 20: 1.33 1.29 2.15; O 76: -1.28 2.63 -0.49; O 70: 2.91 0.64 0.70; O 83: -3.24 0.53 0.15; O 95: -0.87 -2.08 -2.41; In 18: -0.56 -1.26 3.01; O 134: 1.48 -0.76 2.90; O 102: 2.01 2.38 -1.32; O 96: 2.31 -2.47 0.33; Zn 69: -1.22 -0.23 -3.43; O 152: -2.40 1.09 -2.62; In 13: 0.39 3.73 -0.30; O 91: 1.54 3.19 1.34", "about_this_form": ["This form came from a search for H on metal, which usually isn't the lowest at this charge: in r²SCAN a hydroxyl beside a metal–metal bond is often lower.", "The film doesn't go back once this defect is undone, so its changes include a lasting rearrangement."], "atoms": [{"line": "O 1s of atom 103", "is": "the most changed O within 4 Å", "neighbours_(and_how_many_O_each_metal_has)": "Ga at 1.81 Å (4 O), Zn at 2.00 Å (5 O), In at 2.16 Å (5 O)", "from_the_defect_Å": 2.41, "in_the_perfect_film": "Ga at 1.86 Å (4 O), Zn at 2.08 Å (4 O), In at 2.14 Å (5 O)", "moved_from_there_Å": 1.99, "initial-state_shift_in_r²SCAN_eV": -0.59, "of_which_the_change_from_the_perfect_film_eV": -0.84, "shift_with_the_hole_eV": {"r²SCAN": -0.69, "LAK": -0.73, "HSE06": -0.7}}, {"line": "Zn 2p of atom 68", "is": "the nearest metal to an H on metal", "neighbours": "O at 1.88, 2.01 and 2.14 Å; H at 1.61 Å; nearest metal In at 3.27 Å", "from_the_defect_Å": 1.61, "in_the_perfect_film": "O at 1.89, 1.98, 2.08 and 2.12 Å; nearest metal In at 3.22 Å", "moved_from_there_Å": 0.1, "initial-state_shift_in_r²SCAN_eV": 0.28, "of_which_the_change_from_the_perfect_film_eV": 0.41, "shift_with_the_hole_eV": {"r²SCAN": -0.14, "LAK": -0.16, "HSE06": -0.17}}], "other_atoms_within_4_Å": {"columns": "the atom (and its neighbours), its distance from the defect in Å, its initial-state shift in r²SCAN, and the change in that from the perfect film, in eV", "rows": ["In 16 (5 O and 1 H, was 5 O) 2.11 0.23 0.19", "O 73 (In3Zn) 2.64 0.13 -0.03", "Ga 34 (4 O) 2.67 0.07 -0.34", "O 82 (In3) 2.68 -0.14 0.06", "In 20 (5 O) 2.84 0.17 0.02", "O 76 (In2Zn) 2.96 -0.31 -0.06", "O 70 (In4Ga) 3.06 0.04 -0.16", "O 83 (InZn2) 3.29 -0.84 0.18", "O 95 (In2GaZn, was InGaZn) 3.30 0.35 0.26", "In 18 (5 O) 3.31 -0.05 0.01", "O 134 (In4) 3.34 0.14 -0.10", "O 102 (In2Ga, was InGa2) 3.38 -0.24 -0.11", "O 96 (In2GaZn) 3.39 -0.21 -0.15", "Zn 69 (4 O) 3.65 -0.10 0.19", "O 152 (InGaZn) 3.71 -0.25 0.10", "In 13 (5 O, was 4 O) 3.76 -0.17 -0.08", "O 91 (In3Zn, was In3) 3.78 -0.24 -0.19"]}, "initial-state_shifts_in_r²SCAN_of_the_cell's_98_O": {"mean_change_from_the_perfect_film_of_the_12_within_4_Å_eV": -0.09, "greatest_eV": {"here": 0.8, "at_the_same_sites_in_the_perfect_film": 0.96}, "number_over_+0.8_eV": {"here": 0, "at_the_same_sites_in_the_perfect_film": 1}}, "rough_addition_to_the_shifts_beside_the_defect_if_it_were_alone,_with_no_background_or_free_carriers,_as_a_point_charge_in_the_film's_calculated_static_permittivity_eV": -0.21, "mean_seconds_for_one_hole_on_16_vCPUs,_with_the_last_two_starting_from_r²SCAN's_orbitals": {"the start in PBEsol": 182, "r²SCAN": 272, "LAK": 358, "HSE06": 2132}, "run_times": ["r²SCAN ground state, with core levels and field gradients, in VASP, 2 runs (168 to 169 atoms): 610 to 754 s each on 16 vCPUs (Intel Xeon).", "single points with a core hole in r²SCAN, then LAK, then HSE06, in VASP, 2 runs (169 atoms): 2,608 to 3,280 s each on 16 vCPUs (AMD EPYC, Intel Xeon).", "LAK ground state, with core levels and field gradients, in VASP (169 atoms): 1,007 s on 16 vCPUs (AMD EPYC).", "HSE06 ground state, with core levels and field gradients, in VASP (169 atoms): 3,009 s on 16 vCPUs (Intel Xeon)."]}